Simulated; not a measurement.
{"formula": "Mg6In5Al", "space_group": "Immm", "property": "orbital make-up of the electronic states", "method": {"name": "r²SCAN, with Löwdin's projections of the states", "program": "our DFT code", "known_error": "In our tests on 61 crystals, our DFT code and VASP agreed within 0.05 eV on a centre and 1 point on a share nine times in ten, but another choice of orbitals often changes a share by 10 to 60% of itself, and typically moves a centre by 0.1 eV, or by 0.3 for an early metal's d and 0.7 for a metal's p."}, "notes": ["Our DFT code projects the states on free atoms' orbitals, made orthogonal by Löwdin's method, and our own script averages over energy, so counts and shares are approximate.", "A shell's centre is the mean energy of the middle 80% of its filled states, over all its element's atoms, and its marks are the means around their 10% and 90% points. Its count includes its share of the bonds, so a formally empty shell has one too.", "Energies are from the Fermi level, and states are counted down to −17 eV. A shell may have gaps between its marks, so its centre is a mean and needn't be a level. Weight in a distant band can pull a mark far out, and the centre too.", "Densities of states are of both spins, and are converged to about 5%, except beside narrow peaks and in dips. Those at the Fermi level are averaged over about 0.1 eV, so beside a steep edge they take in its tail.", "The rest of the states lies in shells that aren't named, such as most elements' outer s, or in no orbital, as between the atoms. Most metals' empty p shells aren't projected on, so their neighbours' counts and shares take in part of that weight.", "These states are calculated without spin–orbit coupling, which would split In 5p."], "structure": {"cell": {"a": 4.492, "b": 8.702, "c": 13.522}, "sites": [["Mg", "4g", 0, 0.2522, 0], ["Mg", "8l", 0, 0.2478, 0.3353], ["In", "2b", 0, 0.5, 0.5], ["In", "4i", 0, 0, 0.1683], ["In", "4j", 0.5, 0, 0.3407], ["Al", "2c", 0.5, 0.5, 0]], "relaxed_in": "r²SCAN", "starting_structure": "a calculated one from the Alexandria database"}, "values": {"filled_shells": {"In 5s": {"electrons_per_atom": 1.4, "centre_eV": -5.49, "lower_mark_eV": -8.5, "upper_mark_eV": -1.5}, "In 5p": {"electrons_per_atom": 2.8, "centre_eV": -3.05, "lower_mark_eV": -6.8, "upper_mark_eV": -0.6}, "Al 3p": {"electrons_per_atom": 2.7, "centre_eV": -3.0, "lower_mark_eV": -6.8, "upper_mark_eV": -0.6}}, "states_at_the_fermi_level_per_eV_per_atom": 0.35, "mean_states_per_eV_per_atom_in_ranges_from_the_fermi_level": {"−1.5 to 0 eV": 0.36, "−0.3 to 0 eV": 0.35, "0 to 0.3 eV": 0.36, "0 to 1.5 eV": 0.38}, "shares_at_the_fermi_level_percent": {"In 5p": 49, "In 5s": 11, "Al 3p": 10, "the rest": 30}, "states_at_the_fermi_level_per_eV_per_atom_of_its_element": {"In 5s": 0.09, "In 5p": 0.42, "Al 3p": 0.42}}, "ground_state": {"method": "r²SCAN", "program": "our DFT code", "energy_above_hull_meV_per_atom": 17, "magnetic_order": "none"}, "notes_on_the_results": {"notes": ["Within 1.5 eV of the Fermi level the density of states, per eV and atom and averaged over about 0.1 eV, is highest (0.42) at +1.30 eV. Within 1.5 eV of the Fermi level it is lowest (0.34) at −0.25 eV."]}, "run_times": {"this_property": ["Our DFT code, r²SCAN single point with density of states (12 atoms, 9×9×9 k-mesh, 17×17×17 k-mesh for the density of states): 69 s on 16 vCPUs (AMD EPYC)."]}}